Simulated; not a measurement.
{"formula": "Mg3CdTe4", "space_group": "P-4m2", "property": "point defect", "of": {"defect": "interstitial Te"}, "method": {"name": "HSE06 supercell at one k-point, with the atoms held where r²SCAN+rVV10 left them after a search in PBEsol, and corrected for its size", "program": "VASP 6.6.1, with our DFT code for the band gap and the permittivities, and pydefect 0.10.1 for the correction", "known_error": "This sort of defect wasn't checked systematically, but donors' levels deeper than 0.1 eV were 0.3 eV from measured ones on average, and anion vacancies' 0.5 eV."}, "notes": ["Charges from +2 to −2 were calculated, in a supercell of 48 atoms whose images lie 10.2 Å apart. There, at one mean-value k-point, away from Γ, VASP relaxed 17 defect structures with PBEsol, and then, with r²SCAN+rVV10, the best at each charge that the defect held. A relaxation stops, often at its first step in the second functional, once it is predicted to gain under 4 meV more in the first or 8 meV in the second, and that gain is counted. One that runs out of steps may have up to 50 meV left. The size correction (after Kumagai and Oba) uses a static permittivity of 7.8 to 7.9 by axis.", "Only its likeliest places were calculated, so a lower one may have been missed. Only the nearest neighbours are listed, so longer bonds may be left out.", "The remaining notes are on the crystal's structure and ground state.", "The gap in r²SCAN+rVV10 is typically 20 to 30% too narrow, by our tests.", "With spin–orbit coupling a gap in r²SCAN+rVV10 is usually too narrow, so it needn't be nearer the real one than the gap without."], "caution": "Some of these results are doubtful; see the notes after them.", "values": {"host_band_gap_eV": 2.77, "stable_charges": [2, 0], "further_charges_may_be_stable": true, "transition_levels": [{"charges": "+2/0", "above_valence_band_eV": 0.38, "below_conduction_band_eV": 2.4}]}, "structure": {"cell": {"a": 4.571, "c": 12.894}, "sites": [["Mg", "1a", 0, 0, 0], ["Mg", "2f", 0.5, 0.5, 0.2484], ["Cd", "1d", 0, 0, 0.5], ["Te", "2g", 0, 0.5, 0.1243], ["Te", "2g", 0, 0.5, 0.6285]], "relaxed_in": "r²SCAN+rVV10", "starting_structure": "a calculated one, made by putting other elements into a structure from the Materials Project or the Crystallography Open Database and relaxing it with the learned potential PET-OMat"}, "ground_state": {"method": "r²SCAN+rVV10", "program": "our DFT code", "energy_above_hull_meV_per_atom": 2, "magnetic_order": "none"}, "notes_on_the_results": {"notes": ["VASP then ran HSE06 on six of the defect's structures and on the perfect cell, with the atoms held. Those are the states that were stable in r²SCAN or might become so, and the hybrid hasn't tested any other charge. The valence-band top is the perfect cell's highest level, moved by r²SCAN's step from its k-point to the true top, and the gap of 2.8 eV is HSE06's by our DFT code. These values leave out spin–orbit coupling, which narrows the ground state's gap by 0.25 eV.", "As the Fermi level rises through the gap, the defect's charge goes from +2 to 0. (+2/0) lies 0.38 eV above the valence-band top and 2.40 eV below the conduction-band bottom. It takes more than one electron at once, but there the charge +1 lies 0.08 eV higher, so near that a negative U isn't shown. No negative state was found to be stable in the gap (though the crossing (0/−2) lies only 0.12 eV inside the conduction band).", "Counting from the valence-band top, the study from r²SCAN+rVV10's energies, in the same gap, has (+2/+1) at 0.21 eV; (+1/0) at 0.36 eV.", "At a charge of 0, it has 3 Mg at 2.68 to 2.93 Å and 1 Te at 2.82 Å, and one Te atom has moved 1.4 Å away from it. At a charge of +2, it has 3 Te at 2.83 to 3.36 Å and 2 Mg at 2.86 to 3.23 Å, and one Mg atom has moved 1.2 Å away from it.", "At a charge of −2 at least one starting structure didn't settle, or rearranged the whole cell, and is left out.", "HSE06 often makes so wide a gap too narrow, by a few tenths of an eV or, in the widest, by over 2 eV, so levels may lie further from one edge or both than is given, and one just inside the true gap may be missed."]}, "run_times": {"this_property": ["Our DFT code, r²SCAN single point, 2 runs (8 atoms): 7 s (32 k-points) and 13 s (128 k-points) on 4 vCPUs (Intel Xeon).", "Our DFT code, r²SCAN single point with band energies, 3 runs (8 atoms): from 9 s (32 k-points, bands at 3 k-points) to 15 s (147 k-points, bands at 4 k-points) on 4 vCPUs, summing to 38 s.", "Our DFT code, HSE06 single point with band energies (8 atoms, 36 k-points, bands at 2 k-points): 54 s on 16 vCPUs (AMD EPYC).", "Our DFT code, r²SCAN DFPT Γ-point phonons, permittivity and Born charges with their ground state (8 atoms, 72 k-points, further k-points of its own for the field's response): 49 s on 16 vCPUs (AMD EPYC).", "pydefect, finite-size charge corrections, 30 runs: 2 to 3 s each on 4 vCPUs, summing to 67 s.", "Its runs, timed or not, include those on the perfect crystal, and the semilocal search for the defect's structures."]}}